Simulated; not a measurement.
{"formula": "Ni7Cu3", "space_group": "C2/m", "property": "magnetic ground state among collinear orders", "method": {"name": "r²SCAN", "program": "dft", "known_error": "On metals of V to Ni other than oxides and halides in our tests, it told rightly whether a magnet has a net moment or is an antiferromagnet in 82 of 96, made strong magnets' net moments 14% too large on average, and gave moments to 13 of 22 that have no magnetic order. Its competing phases and elements may have used any of our builds. Put on one zero, their energies agreed within 0.13 meV per atom in nine of ten, but about one magnetic run in fifty ended in another state."}, "notes": ["The moments are spins alone, and a site's is that within a sphere whose radius is about 0.4 of its atom's shortest bond.", "A label such as Ni1 counts that element's sites, in the structure's order.", "Moments that are too large can reverse the polarisation's sign, as they do in iron.", "In our tests r²SCAN made most magnetic metals' net moments too large, a few by over half. A weak moment can be several times too large, and even a large one may not be real."], "caution": "Some of these results are doubtful; see the notes after them.", "values": {"magnetic_order": "ferromagnetic", "kind_of_order_is_decided_in_this_method": true, "net_moment_μB_per_formula_unit": 4.05, "magnetisation_T": 0.44, "site_moments_μB": {"Ni1": 0.62, "Ni2": 0.59, "Ni3": 0.67, "Ni4": 0.61}, "spin_polarisation_at_fermi_level_percent": -60, "list_of_orders": [{"order": "parallel spins", "energy_meV_per_magnetic_atom": 0}, {"order": "spins opposed in none of the Ni3–Ni4 pairs at 2.45 Å, all of the Ni2–Ni2 pairs at 2.47 Å and none of the Ni3–Ni4 pairs at 2.48 Å", "energy_meV_per_magnetic_atom": 15.4}, {"order": "spins opposed in none of the Ni3–Ni4 pairs at 2.45 Å, none of the Ni2–Ni2 pairs at 2.47 Å and half of the Ni3–Ni4 pairs at 2.48 Å", "energy_meV_per_magnetic_atom": 32}, {"order": "spins opposed in all of the Ni3–Ni4 pairs at 2.45 Å, half of the Ni2–Ni2 pairs at 2.47 Å and none of the Ni3–Ni4 pairs at 2.48 Å (0.2 to 0.5 μB on Ni)", "energy_meV_per_magnetic_atom": 50}]}, "measured": ["Measured on Cu0.3Ni0.7 (alloy): saturation magnetisation 0.17 T (150 K, 23.4 nm thick film, at 4.5 kOe, polarized neutron reflectometry).", "Measured on Cu0.3Ni0.7 (alloy): saturation moment per atom 0.17 μB (150 K, 23.4 nm thick film, at 4.5 kOe, polarized neutron reflectometry)."], "structure": {"cell": {"a": 12.626, "b": 3.498, "c": 4.961, "beta": 101.3}, "sites": [["Ni", "2a", 0, 0, 0], ["Ni", "4i", 0.1999, 0, 0.5973], ["Ni", "4i", 0.4, 0, 0.6997], ["Ni", "4i", 0.4019, 0, 0.2015], ["Cu", "2c", 0, 0, 0.5], ["Cu", "4i", 0.1999, 0, 0.0992]], "relaxed_in": "r²SCAN", "starting_structure": "a calculated one from the Alexandria database"}, "ground_state": {"method": "r²SCAN", "program": "dft", "energy_above_hull_meV_per_atom": 55}, "notes_on_the_results": {"notes": ["By their coarse meshes of k-points, the list's energies can be several meV off.", "The polarisation is averaged over about 0.1 eV, and is negative since it favours the minority spin.", "This is the lowest state found from 36 collinear starts. The list's distances and energies, per Ni, are from rougher runs with fewer k-points, on the structure relaxed from parallel spins. With the two compared states relaxed and with the full k-points, the best other state lies 15.4 meV per Ni higher. The list leaves out further states, from +35 up."]}}